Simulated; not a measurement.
{"formula": "Ba2V2TeO10", "space_group": "Pbca", "property": "spin–orbit splittings at the band edges", "method": {"name": "r²SCAN with spin–orbit coupling", "program": "dft", "known_error": "In our tests on 11 semiconductors with no atom heavier than tellurium, r²SCAN's split-off energies were typically 5% under the measured ones (in Carrier and Wei, arXiv:cond-mat/0403409), while its gaps are usually too narrow, and its spin splittings have had only one test against measurement (Sakano et al., arXiv:1205.3005)."}, "notes": ["The bands, and so the gap, were made self-consistent with spin–orbit coupling, with no atom moved.", "The crystal has an inversion, which with time reversal keeps every level twofold, so no band's spins are split.", "Coordinates of k are in the reciprocal axes of the conventional cell.", "The remaining notes are on the crystal's structure and ground state.", "In our tests on thirteen oxides of pentavalent V, the gap in r²SCAN was from 13% narrower than the measured one to 30% wider, and more often wider."], "structure": {"cell": {"a": 7.184, "b": 12.254, "c": 9.576}, "sites": [["Ba", "8c", 0.0219, 0.1454, 0.3954], ["V", "8c", 0.2235, 0.101, 0.7601], ["Te", "4a", 0, 0, 0], ["O", "8c", 0.0652, 0.5835, 0.8309], ["O", "8c", 0.0904, 0.1372, 0.9274], ["O", "8c", 0.1214, 0.5591, 0.3423], ["O", "8c", 0.2228, 0.2269, 0.6975], ["O", "8c", 0.2366, 0.5157, 0.6006]], "relaxed_in": "r²SCAN", "starting_structure": "a guess, made by putting other elements into another crystal's structure, and relaxing or resizing it with learned potentials"}, "values": {"r²SCAN_gap_without_the_coupling_eV": 3.06, "r²SCAN_gap_with_the_coupling_eV": 3.05, "valence_top_at": "near k = (0.25, 0, 0.17)", "conduction_bottom_at": "Γ", "valence_spin_splitting_meV": 0, "valence_spin_splitting_coefficient_α_eV_Å": 0, "conduction_spin_splitting_meV": 0, "conduction_spin_splitting_coefficient_α_eV_Å": 0}, "ground_state": {"method": "r²SCAN", "program": "dft", "energy_above_hull_meV_per_atom": 0, "magnetic_order": "none"}, "notes_on_the_results": {"notes": ["Without the coupling, neither edge is a threefold level that lies clear of the other bands, so no split-off energy is given."]}, "run_times": {"this_property": ["r²SCAN+SOC single point with band energies (60 atoms, 12 k-points, with a search for the band edges over many further k-points): 76 s on 16 vCPUs (AMD EPYC)."]}}